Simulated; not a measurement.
{"formula": "Mn3Si", "space_group": "Fm-3m", "property": "relaxed structure and ground state", "method": {"name": "PBE", "program": "VASP 6.6.1", "in_general": "The crystal is relaxed with density functional theory in VASP, a plane-wave PAW code, using PBE, a GGA functional, with spin. DFT starts from a learned potential's guess (PET-MAD or PET-OMat) where that lies near the starting structure, and from the starting structure too where the guess goes far. A few collinear magnetic orders are tried wherever a moment survives, and the relaxation keeps the starting symmetry unless such an order lowers it. All this is at 0 K, for perfectly ordered crystals, without zero-point energy, spin–orbit coupling, a Hubbard U or long-range dispersion forces. VASP gives the energies, forces and stresses, and our own optimiser moves the atoms and the cell, with the stress corrected for the finite cutoff."}, "structure": {"cell": {"a": 5.644}, "sites": [["Mn", "4a", 0, 0, 0], ["Mn", "8c", 0.25, 0.25, 0.25], ["Si", "4b", 0.5, 0.5, 0.5]], "relaxed_in": "PBE", "starting_structure": "a measured one from the Crystallography Open Database", "before_relaxation": {"space_group": "Fm-3m", "cell": {"a": 5.722}, "sites": [["Mn", "4a", 0, 0, 0], ["Mn", "8c", 0.25, 0.25, 0.25], ["Si", "4b", 0.5, 0.5, 0.5]]}}, "values": {"volume_Å3_per_atom": 11.24, "density_g_per_cm3": 7.13, "formation_energy_eV_per_atom": -0.306, "band_gap_eV": 0.0, "magnetic_order": "ferrimagnetic", "net_spin_moment_μB_per_formula_unit": 1.01, "largest_atomic_spin_moment_μB": 2.43}, "measured": ["Measured at an unlisted temperature: a = 5.722 Å (Acta Chemica Scandinavica, 1960; COD 9015794). The relaxed volume is 4.0% smaller."], "notes_on_the_results": {"notes": ["Relaxed Mn₃Si: space group Fm-3m, 4 atoms in the primitive cell, 11.24 Å³ per atom, 7.13 g/cm³", "Neighbours: Mn1 has 8 Mn at 2.44 Å and 6 Si at 2.82 Å. Mn2 has 4 Si at 2.44 Å and 10 Mn (4 at 2.44 and 6 at 2.82 Å). Si has 14 Mn (8 at 2.44 and 6 at 2.82 Å). The shortest Si–Si distance is 3.99 Å.", "Formation energy: −0.306 eV per atom, from α-Mn (space group I-43m, taken as ferrimagnetic, unlike the real metal) and Si (space group Fd-3m).", "Magnetism: undecided, since the lowest states are too close to rank with confidence. One has opposed spins and no net moment, and the results here are for another, which is ferrimagnetic, with a net moment of 1.01 μB per formula unit (μ₀M = 0.263 T). Spins are opposed in all of the Mn1–Mn2 pairs at 2.44 Å and in none of the Mn2–Mn2 pairs at 2.82 Å. The moments within atomic spheres, whose radii are about 0.4 of each atom's shortest bond and so grow with it, are Mn1 2.43, Mn2 −0.75, Si 0.04 μB.", "This is the lowest state found from 14 collinear starts. On the structure relaxed from parallel spins, rougher runs with fewer k-points give the states these energies in meV per Mn, by the share of Mn1–Mn1 pairs that are opposed: parallel on Mn1 with Mn2 opposed, 0; half at 3.99 Å and 2/3 at 5.64 Å, +3.2; half at 3.99 Å and all at 5.64 Å, +4.6; 2/3 at 3.99 Å and none at 5.64 Å, +13.8. With each relaxed and with the full k-points, the best other state whose large spins aren't parallel lies 0.1 meV per Mn higher. The list leaves out the state without moments, which lies at +161.", "Band gap (PBE): none, so it is a metal. The density of states at the Fermi level, averaged over about 0.1 eV, is 0.68 per eV per atom. Its spin polarisation is 93%, in favour of the majority spin. It isn't a half-metal: the minority spin has a gap of 0.44 eV, but the Fermi level lies 0.09 eV below it."]}, "run_times": {"this_calculation": ["VASP, PBE single point, 16 runs: from 10 s (4 atoms, 8×8×8 k-mesh, light settings) to 17 min (8 atoms, 256 k-points, spin-polarised, light settings) on 16 vCPUs, summing to 48 min.", "VASP, PBE single point, 2 runs (16 atoms, spin-polarised): 4.8 min (128 k-points, light settings) and 18 min (864 k-points) on 32 vCPUs (AMD EPYC).", "The learned potential PET-OMat, finite-difference Hessian to precondition DFT's relaxation, 5 runs: from 10 s (4 atoms) to 12 s (16 atoms) on 4 vCPUs (AMD EPYC), summing to 55 s.", "VASP, PBE relaxation, 4 runs (spin-polarised): from 42 s (4 atoms, 13×13×13 k-mesh, 2 steps) to 3.0 min (8 atoms, 256 k-points, 3 steps) on 16 vCPUs (AMD EPYC), summing to 6.5 min.", "VASP, PBE relaxation (16 atoms, 108 k-points, spin-polarised, 3 steps): 9.8 min on 32 vCPUs (AMD EPYC).", "VASP, PBE single point with band energies (4 atoms, 3,456 k-points, bands at 119 k-points, spin-polarised): 47 s on 16 vCPUs (Intel Xeon).", "Together these used 32 vCPU-hours."]}}